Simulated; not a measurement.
{"formula": "Tl2Zr3OF12", "space_group": "R-3m", "property": "refractive index and optical absorption", "method": {"name": "r²SCAN by independent particles, moved to HSE06's gap, without excitons, local fields, phonons or spin–orbit coupling", "program": "dft", "known_error": "In our tests on 54 crystals with direct gaps over 1.2 eV, it missed the refractive index measured below the gap by 3% on average, while Abbe numbers were about a quarter too high, and absorption near the edge was often only half the measured."}, "notes": ["If p, d or f levels of Tl form a band edge, spin–orbit coupling mixes them, which can brighten a weak or forbidden transition, though not one that parity forbids.", "In our tests on five halides of Tl or Pb, HSE06's gap with the coupling was 0.4 to 1.0 eV narrower than the measured one.", "Coordinates of k are in the reciprocal axes of the conventional cell.", "The remaining notes are on the crystal's structure and ground state.", "The gap of a halide in r²SCAN is typically 25 to 35% too narrow, by our tests."], "structure": {"cell": {"a": 7.742, "c": 29.855}, "sites": [["Tl", "3a", 0, 0, 0], ["Tl", "3b", 0, 0, 0.5], ["Tl", "6c", 0, 0, 0.1387], ["Zr", "18h", 0.1511, 0.8489, 0.2729], ["O", "6c", 0, 0, 0.2878], ["F", "18f", 0.3517, 0, 0], ["F", "18h", 0.1118, 0.8882, 0.5947], ["F", "18h", 0.1435, 0.8565, 0.2062], ["F", "18h", 0.1645, 0.8355, 0.9254]], "relaxed_in": "r²SCAN", "starting_structure": "a measured one from the Crystallography Open Database"}, "values": {"refractive_index_at_long_wavelengths": 1.73, "electronic_permittivity": 2.98, "refractive_index_at_589_nm": 1.75, "refractive_index_at_589_nm_by_polarisation": {"across c": 1.74, "along c": 1.76}, "birefringence_at_long_wavelengths": 0.014, "birefringence_at_589_nm": 0.015, "abbe_number": 47, "onset_of_direct_absorption_at_1_per_μm_eV": 5.86, "onset_above_band_gap_eV": 0.17, "onset_of_direct_absorption_at_10_per_μm_eV": 6.39, "direct_absorption_at_589_nm_per_μm": 0, "efficiency_of_an_ideal_solar_cell_0.5_μm_thick_by_direct_absorption_percent": 0.0}, "ground_state": {"method": "r²SCAN", "program": "dft", "energy_above_hull_meV_per_atom": 0, "magnetic_order": "none"}, "notes_on_the_results": {"notes": ["Every transition is moved up by 0.89 eV, which makes the least direct gap 5.71 eV, as in HSE06. That is also its band gap, to within 0.02 eV.", "The transition across r²SCAN's least direct gap, at a point near k = (0.33, 0.33, 0.33), is forbidden or nearly so: its Kane energy 2|p|²/m is under 0.01 eV. The first transition at that point whose mean Kane energy is 1 eV or more lies 1.55 eV higher.", "The polarisations' onsets lie close together: their spread, from where one reaches 1 per μm to where all do, is 0.01 eV.", "Up to 13 eV, the mean ε₂, smoothed by 0.1 eV, has peaks of 1.6 at 6.8 eV, 3.1 at 7.3 eV and 5.3 at 9.3 eV.", "Spin–orbit coupling, which is left out, narrows the band gap by 0.06 eV, but hardly changes the least direct one.", "The onsets share the error of HSE06's gap. In our tests on crystals other than halides to which it gave 4 to 6 eV, HSE06 missed 14 measured band gaps by 0.4 eV on average, nearly always too narrow, and 28 edges of absorption by as much, either way."]}, "run_times": {"this_property": ["HSE06 single point with band energies (36 atoms, 16 k-points, bands at 3 k-points): 42 s on 16 vCPUs (AMD EPYC).", "r²SCAN single point with independent-particle optics (36 atoms, 49 k-points, 292 bands, k·p interpolation between the k-points): 2.1 min on 4 vCPUs (AMD EPYC).", "r²SCAN single point with independent-particle optics (36 atoms, 49 k-points, 1 k-point for the optics, 99 empty bands): 42 s on 4 vCPUs (AMD EPYC).", "Together these used 22 vCPU-minutes."]}}